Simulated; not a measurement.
{"formula": "Sc4Mg5Co2", "space_group": "P2/m", "property": "plasma frequency and Fermi velocity", "method": {"name": "r²SCAN", "program": "The DFT code and BoltzTraP2 26.3.1", "known_error": "In our tests on 28 metals, its plasma frequencies missed the measured ones by 13% in the median and were mostly too high, most of all in the magnets Fe and FeSn, at 1.7 and 2.6 times the measured."}, "notes": ["BoltzTraP2 interpolated the bands from 6903 irreducible k-points. The sums over the Fermi surface are at 300 K, without spin–orbit coupling. The plasma frequency is Drude's, unscreened. All electrons are taken to have one mean free path λ, which isn't calculated. Correlations that make electrons heavier are left out.", "These are the figures of the magnetic order that is given, and can change much with that order.", "The remaining notes are on the crystal's structure and ground state.", "r²SCAN puts the magnetic metals Cr, Fe and Co too low in energy beside many of their compounds, so one that has been made can seem unstable, most of all where that element is among its competing phases.", "r²SCAN can give a metal moments that are too large, or that the real one lacks, and can choose the wrong order."], "caution": "The crystal's structure or ground state is in some doubt; see the notes after the results.", "structure": {"cell": {"a": 7.683, "b": 3.266, "c": 9.322, "beta": 94.6}, "sites": [["Sc", "2m", 0.3074, 0, 0.5547], ["Sc", "2m", 0.3284, 0, 0.171], ["Mg", "1b", 0, 0.5, 0], ["Mg", "2n", 0.0446, 0.5, 0.3357], ["Mg", "2n", 0.3313, 0.5, 0.857], ["Co", "2n", 0.4305, 0.5, 0.3663]], "relaxed_in": "r²SCAN", "starting_structure": "a calculated one from the Alexandria database"}, "values": {"plasma_frequency_eV": 2.42, "rms_fermi_velocity_1e5_m_per_s": 2.57, "resistivity_times_mean_free_path_1e-16_ohm_m2": 24.4, "lowest_plasma_frequency_eV": 1.94, "highest_plasma_frequency_eV": 2.86, "resistivity_times_mean_free_path_along_best_axis_1e-16_ohm_m2": 18.3, "resistivity_times_mean_free_path_along_worst_axis_1e-16_ohm_m2": 34.3}, "ground_state": {"method": "r²SCAN", "program": "dft", "energy_above_hull_meV_per_atom": 88, "magnetic_order": "antiferromagnetic", "kind_of_order_is_decided_in_this_method": false}, "notes_on_the_results": {"notes": ["The plasma frequency is 2.86 eV along b, 2.36 at 24° from [101] and 1.94 at 13° from [10−1], with a root mean square of 2.42. On their own k-mesh, these sums have 0.72 states per eV and atom at the Fermi level.", "The resistivity times λ is 18.3 × 10⁻¹⁶ Ω m² along b, 25.4 at 22° from the normal to the bc plane and 34.3 at 15° from [10−1], with a harmonic mean of 24.4.", "The remaining notes are on the crystal's structure and ground state.", "The magnetic order is undecided, since the lowest states are too close to rank with confidence."]}, "run_times": {"this_property": ["r²SCAN single point with band energies, 33 runs (22 atoms, 200 k-points, spin-polarised): from 78 s (bands at 50 k-points) to 4.3 min (bands at 432 k-points) on 16 vCPUs, summing to 1.8 h.", "BoltzTraP2, band interpolation and Boltzmann transport, 5 runs (22 atoms, 28 bands): from 4 s (50 irreducible k-points) to 30 s (2,430 irreducible k-points) on 4 vCPUs (Intel Xeon), summing to 51 s.", "BoltzTraP2, band interpolation and Boltzmann transport (22 atoms, 28 bands, 6,903 irreducible k-points): 2.7 min on 32 vCPUs (AMD EPYC).", "Together these used 30 vCPU-hours."]}}